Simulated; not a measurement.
{"material": "amorphous Sb₃₂Se₆₈", "nominal_atomic_percent": {"Sb": 32.0, "Se": 68.0}, "how_its_cells_were_made": "A learned potential (a NEP) made 4 melts of about 100 atoms. Molecular dynamics on the forces of r²SCAN+rVV10, by our DFT code at Γ and a low cutoff, cooled them from 1200 to 300 K at 14 K/ps, under 0.3 GPa. The same functional and build, without spin, then relaxed each glass's atoms and volume at 0 K. The load was chosen to bring six trial glasses near their measured densities when a learned potential cooled them. So fast a quench leaves more disorder than a real glass has, and keeps some of its melt's bonds. The composition may really crystallise or unmix.", "cell": "Number 2 of 4. One cell's values scatter about the glass's.", "atoms_in_the_cell": {"Sb": 32, "Se": 68}, "structure": {"method": "A quench on DFT's forces, last relaxed in r²SCAN+rVV10 by our DFT code.", "cubic_cell_side_angstrom": 14.588, "positions_angstrom": {"Sb": [[10.95, 2.74, 1.41], [3.36, 12.59, 3.43], [12.78, 5.58, 11.1], [12.97, 9.59, 3.57], [8.95, 9.86, 3.76], [2.81, 2.51, 4.21], [13.88, 5.7, 3.22], [0.9, 10.52, 0.28], [12.8, 7.87, 7.38], [2.85, 6.17, 11.29], [6.52, 12.27, 5.84], [11.15, 13.6, 9.98], [2.45, 8.18, 3.04], [4.82, 11.29, 14.09], [1.31, 3.31, 10.04], [8.47, 11.05, 11.32], [0.42, 0.77, 7.49], [6.7, 4.11, 9.25], [2.49, 8.17, 8.06], [0.76, 13.97, 11.2], [11.19, 3.92, 6.4], [10.52, 7.9, 0.25], [5.74, 2.85, 12.81], [1.15, 4.59, 14.33], [13.5, 9.18, 11.17], [10.19, 14.41, 13.62], [9.65, 3.23, 11.51], [6.05, 8.41, 10.33], [7.36, 6.07, 0.49], [8.28, 6.67, 5.62], [4.84, 5.26, 6.25], [13.94, 0.99, 3.78]], "Se": [[2.29, 0.03, 4.84], [1.86, 5.65, 2.69], [7.64, 5.07, 11.45], [8.69, 2.09, 13.68], [13.17, 14.33, 5.93], [5.43, 4.87, 3.68], [5.79, 13.92, 7.73], [1.35, 10.41, 7.35], [10.33, 5.05, 8.69], [13.35, 4.3, 1.06], [8.9, 1.14, 2.68], [5.75, 11.31, 2.04], [4.2, 11.24, 5.56], [7.41, 10.15, 7.17], [13.33, 7.82, 1.71], [11.78, 0.98, 11.5], [5.88, 2.44, 3.92], [12.29, 12.59, 12.24], [9.82, 12.28, 6.84], [7.91, 11.63, 13.83], [6.22, 8.18, 1.56], [3.73, 1.71, 0.95], [8.92, 4.23, 5.19], [4.55, 5.74, 9.33], [5.73, 1.98, 10.39], [2.75, 8.7, 0.51], [5.57, 13.6, 2.6], [3.74, 2.96, 6.63], [1.46, 2.27, 0.95], [0.26, 7.02, 8.83], [10.51, 10.51, 8.28], [8.6, 6.63, 8.22], [6.95, 1.23, 7.01], [0.32, 3.05, 5.01], [13.71, 2.71, 8.78], [2.46, 0.98, 10.02], [14.14, 13.4, 9.0], [8.15, 8.02, 13.59], [12.88, 10.44, 7.93], [2.64, 6.65, 5.9], [6.93, 2.3, 1.82], [11.61, 2.2, 3.91], [2.31, 11.85, 10.93], [8.58, 13.49, 10.62], [2.51, 12.56, 14.56], [5.01, 7.73, 3.54], [10.69, 1.43, 7.26], [10.37, 10.2, 1.6], [6.25, 13.36, 13.51], [5.74, 8.55, 7.65], [10.44, 8.05, 5.02], [0.23, 11.26, 2.7], [6.0, 10.98, 10.61], [9.53, 6.16, 1.92], [14.15, 7.13, 12.71], [11.9, 10.33, 12.91], [2.86, 11.76, 8.64], [4.04, 0.89, 13.34], [3.91, 4.86, 13.28], [14.46, 8.24, 5.28], [12.2, 0.72, 0.49], [3.79, 8.55, 11.62], [8.95, 13.71, 1.56], [11.51, 7.85, 10.25], [10.42, 11.88, 4.62], [14.53, 3.31, 12.28], [8.74, 1.65, 8.54], [11.08, 4.85, 12.94]]}}, "density": {"method": "The volume that r²SCAN+rVV10 gave in our DFT code, after its own quench.", "known_error": "It wasn't checked against measurements of glasses with Sb or Te.", "g_per_cm3": 4.96}, "thermal_conductivity": {"method": "Calculated by the harmonic theory of Allen and Feldman, in r²SCAN+rVV10 without spin, by our plane-wave PAW DFT code. That relaxed the cell's atoms again at its volume, to 0.003 eV/Å, and found its force constants by perturbation theory, at 300 eV and Γ. They were interpolated to 4×4×4 wavevectors, with the long-ranged forces of the Born charges. A mode's diffusivity sums its couplings to the others by the heat flux, and we gave that sum's delta function a Gaussian's standard deviation of 0.33 meV, which is four spacings of the lower half of the modes. The modes have Bose–Einstein statistics, and the structure is frozen at every temperature. Anharmonicity, the long free paths of sound waves, any electrons' heat and a film's interfaces are left out.", "known_error": "It usually reads low, and it failed its check on changes. For about 35 chalcogenide glasses and films at room temperature, it gave a median of about 0.75 of the measured value, and 0.6 to 1.15 for eight in ten. Most bulk selenides read about 0.7, as did Ge₂Sb₂Te₅, the best-measured film, while one laboratory's films and two Te-rich glasses mostly read high. It followed the changes among bulk Ge–Ga–Se glasses, but among like tellurides it did worse than assuming none. Other temperatures are unchecked, and many such glasses soften or crystallise below 600 K. Those checks were on cells that learned potentials had cooled, and none has tested cells that DFT cooled.", "at_300_k_w_per_m_k": 0.164, "along_x_y_and_z_at_300_k_w_per_m_k": [0.179, 0.156, 0.155], "by_temperature_w_per_m_k": {"100 K": 0.147, "150 K": 0.156, "200 K": 0.16, "250 K": 0.162, "300 K": 0.164, "400 K": 0.165, "500 K": 0.165, "600 K": 0.166}}, "dielectric_response": {"method": "Perturbation theory in r²SCAN+rVV10 by our DFT code, on one shifted k-point, with the ions' part from the harmonic modes at Γ. One soft mode can dominate that part in a cell.", "known_error": "These weren't checked against measurements, and defect levels in a quenched cell's gap can inflate them. In 99 chalcogenide cells the electronic constant was a median 6% above that of a method in VASP, and the static one 9%.", "electronic_dielectric_constant": 9.76, "static_dielectric_constant": 21.3, "mean_born_charges_e": {"Sb": 3.04, "Se": -1.43}}, "run_times": ["r²SCAN+rVV10 relaxation, perturbation theory with a field and Allen–Feldman sums in our DFT code (100 atoms): 793 s on 16 vCPUs (Intel Xeon)."]}